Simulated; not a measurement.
{"property": "hyperfine couplings of a paramagnetic defect, as ESR and ENDOR would see them", "host": "rock-salt MgO", "formula": "MgO", "defect": "B on a site of Mg next to a vacancy of O", "symbol": "B_Mg–v_O", "charge": 0, "spin_S": "1/2", "method": "Every coupling is calculated by DFT, and not measured, in the plane-wave PAW program VASP 6.6.1 (a patched build), with the tensors as in Szász, Hornos, Marsman and Gali (Phys. Rev. B 88, 075202). Each is under its method's name: the screened hybrid HSE06; DD-PBE0, an unscreened hybrid with a share of 1/ε∞ = 0.333 of exact exchange (with ε∞ from r²SCAN in our DFT code); the meta-GGA r²SCAN; or the GGA PBEsol. With less exact exchange a trapped carrier tends to spread further. The cell has 160 sites, on r²SCAN's lattice from our DFT code, with the Γ point alone, a cutoff of 405 eV and the PAW files B, Mg_pv and O. The starting structure and the spin came from an earlier search over sites, shapes and spins, in r²SCAN and HSE06 in our DFT code. HSE06 relaxed it at that spin, aiming at forces under 0.05 eV/Å. Each method was then made self-consistent at that one structure and spin, from HSE06's orbitals. The contact term includes VASP's perturbative term for the core's polarisation at B and O, which VASP finds with a GGA's potential in every method. It leaves out the frozen core's polarisation at Mg. The calculation is scalar-relativistic, with no spin–orbit coupling, and so has no g shift and no orbital term. It has no vibrations either. Nuclear spins, moments and abundances are from EasySpin's table, after Stone (IAEA INDC(NDS)-0658 and 0650).", "lab_check": "For nuclei other than transition-metal guests' own, the method passed its check against 73 measured couplings of 45 centres: HSE06's median error in a coupling's size was 7%, with 65 within 30%. DD-PBE0's was 7%, r²SCAN's 10% and PBEsol's 19%. HSE06's median error in 16 measured quadrupole couplings' sizes was 8%, and 58 of 71 centres had the point group of their source's model. Signs weren't checked, and many of the measured values were read from abstracts or from others' tables. Another 8 measured centres have no finished calculation.", "known_error": "In tests in HSE06 on a few centres, the largest coupling of the atom with the most spin changed by up to 7% in a cell twice as large (5 centres, in SiC, AlN, Si₃N₄ and HfO₂), by up to 3% with a higher cutoff and finer grids (9 centres), and by under 1% when relaxed further (10). In the first two of those tests, weaker couplings changed by up to 11% and 6%. All of those were at the Γ point. For five more centres in smaller cells of InGaZnO₄, In₂O₃ and ZnO, three of them at a mean-value point, the higher cutoff and finer grids changed none by over 4%. In narrower gaps the spin reaches further, and the errors are larger: for Se⁺ in Si, in PBEsol, 512 sites on a mesh changed the nearest Si's coupling by about 20%, and a weaker one by over a factor of two. Each PAW file was tested on a few small radicals or free ions, against all-electron X2C in PySCF in the same functional, with the coupling's operator by our own code. Each isotope below has VASP's error in a for the worst test with s-like spin, and for the worst with pure p or d spin, whose a comes from polarisation alone, where there was such a test. Those errors are percentages of the all-electron HSE06 value, and a positive one lies on the side away from zero. With p or d spin, much of r²SCAN's and PBEsol's difference from HSE06 in a is this error in the core's treatment, so b and the atoms' spins compare the functionals more fairly. The field gradients weren't tested in that way. Quadrupole couplings of B, Zn, Ga, Ge and In may be somewhat off. Searching 61 defects again, with three times the random moves, found a lower state at 7 of their 183 stable charges (4%).", "definitions": "Couplings are for H = S·A·I, with the state's whole spin S, and include the sign of the isotope's magnetic moment. The isotropic part a is the contact term. The axial part b is half of the dipolar principal value of largest size, so an axial tensor has a + 2b along its axis and a − b across it. At g = 2, 28.0 MHz splits a line by 1 mT. Vzz is the electric field gradient's principal value of largest size, and η is |Vxx − Vyy|/|Vzz|. In the methods other than HSE06, b and Vzz are from the principal values whose axes lie nearest to HSE06's. An atom's spin is the net spin, in electrons, of all the space that is nearer to it than to any other atom, so a vacancy's is shared among its neighbours. The parts by angular momentum are those within its PAW sphere, which misses much of a diffuse orbital and can take in some of a neighbour's. Places are in Å from the defect's middle. They and the axes are in the Cartesian frame of the primitive cell below. A small v is a vacancy.", "structure_in_HSE06": {"in_words": "One B lies 0.74 Å from a 6-fold site of Mg, with 2 O at 1.50 Å and 3 Mg at 2.48 to 2.51 Å. A 6-fold site of O is empty, 1.79 Å from the B.", "atoms_as_element_x_y_z_spin": ["B -0.84 0.22 -0.22 0.50", "O -1.19 -0.10 -1.64 0.03", "O -1.19 1.65 0.10 0.03", "Mg 0.74 -0.21 2.32 0.02", "Mg 0.74 -2.32 0.21 0.02", "Mg 0.92 -0.19 -1.92 0.05", "Mg 0.92 1.92 0.19 0.05", "Mg 3.01 -0.21 0.21 0.11", "Mg -1.26 1.97 -1.97 0.00", "O -3.53 -0.22 0.21 0.02", "O -1.28 -2.52 0.22 0.04", "O -1.28 -0.22 2.52 0.04", "O 0.82 -2.29 2.29 0.00", "O 0.83 1.87 2.29 0.00"]}, "spin_on_all_atoms_by_element": {"HSE06": {"B": 0.5, "Mg": 0.27, "O": 0.23}, "DD-PBE0": {"B": 0.5, "Mg": 0.27, "O": 0.23}, "r²SCAN": {"B": 0.49, "Mg": 0.28, "O": 0.23}, "PBEsol": {"B": 0.5, "Mg": 0.25, "O": 0.25}}, "isotopes": {"¹¹B": {"I": "3/2", "γ/2π_MHz/T": 13.663, "Q_barn": 0.04059, "natural_abundance_percent": 80.1, "tests_on_radicals": {"with s-like spin": {"all_electron_a_in_HSE06_MHz": 375, "VASP's_error_percent": {"HSE06": 1, "r²SCAN": 2, "PBEsol": 4}}, "with pure p spin": {"all_electron_a_in_HSE06_MHz": -22.0, "VASP's_error_percent": {"HSE06": 99, "r²SCAN": -81, "PBEsol": 5}}, "VASP's_error_in_b_in_HSE06_percent": 2}}, "¹⁷O": {"I": "5/2", "γ/2π_MHz/T": -5.774, "Q_barn": -0.0256, "natural_abundance_percent": 0.038, "tests_on_radicals": {"with s-like spin": {"all_electron_a_in_HSE06_MHz": -275, "VASP's_error_percent": {"HSE06": 3, "r²SCAN": 15, "PBEsol": 6}}, "with pure p spin": {"all_electron_a_in_HSE06_MHz": -58.8, "VASP's_error_percent": {"HSE06": 5, "r²SCAN": 69, "PBEsol": 19}}, "VASP's_error_in_b_in_HSE06_percent": 2}}, "²⁵Mg": {"I": "5/2", "γ/2π_MHz/T": -2.608, "Q_barn": 0.199, "natural_abundance_percent": 10.0, "tests_on_radicals": {"with s-like spin": {"all_electron_a_in_HSE06_MHz": -177, "VASP's_error_percent": {"HSE06": 0, "r²SCAN": -6, "PBEsol": 0}}, "VASP's_error_in_b_in_HSE06_percent": 1}}}, "about_the_shells": "No symmetry was imposed on the runs. The approximate point group has those of the crystal's operations that keep the nearby atoms within 0.07 Å (0.2 Å in a flexible network, if its bonds match), and the main spins and their couplings within 15%, in HSE06 or on a mesh if one was run. Spins and tensors are averaged over it, since the supercell and its k-point often have less symmetry than the defect. Where they split like nuclei by more than that, the group found is too low. A shell is the nuclei of one element that lie about as far from the defect's middle and whose principal values match within about 5% of the largest, by symmetry or by chance. Its values are their mean, and its place, neighbours and axis are those of one of them. Only the defect's own atoms, those with the most spin and the most strongly coupled are given, and none that lies nearly as close to the defect's image in the next cell. The values are for one frozen structure, whose spin can be gathered on fewer atoms than ESR finds. A real centre that hops or tunnels between like distortions shows their average, and one on another of the host's sites may differ.", "approximate_point_group": "Cs", "shells": [{"nucleus": "¹¹B", "count": 1, "role": "the defect's own and the one with the most spin in HSE06", "place_Å": "-0.84 0.22 -0.22", "neighbours": "2 O at 1.50 Å and 3 Mg at 2.48 to 2.51 Å", "spin_on_each_atom": {"HSE06": 0.5, "DD-PBE0": 0.501, "r²SCAN": 0.495, "PBEsol": 0.5}, "spin_in_its_sphere_in_HSE06": {"s": 0.116, "p": 0.19}, "isotropic_a_MHz": {"HSE06": 601, "DD-PBE0": 607, "r²SCAN": 629, "PBEsol": 572}, "core's_part_of_a_in_HSE06_MHz": -16.9, "axial_b_MHz": {"HSE06": 30.6, "DD-PBE0": 31.2, "r²SCAN": 31.3, "PBEsol": 26.8}, "principal_values_in_HSE06_MHz": [662, 574, 566], "axis_of_b_in_HSE06": "0.27 0.68 -0.68", "quadrupole_coupling_eQVzz/h_MHz": {"HSE06": -1.67, "DD-PBE0": -1.73, "r²SCAN": -1.61, "PBEsol": -1.47}, "η_in_HSE06": 0.83}, {"nucleus": "¹⁷O", "count": 2, "place_Å": "-1.28 -2.52 0.22", "from_the_nearest_atom_with_the_most_spin_Å": 2.81, "neighbours": "5 Mg at 1.96 to 2.05 Å", "spin_on_each_atom": {"HSE06": 0.036, "DD-PBE0": 0.036, "r²SCAN": 0.036, "PBEsol": 0.038}, "spin_in_its_sphere_in_HSE06": {"s": 0.003, "p": 0.02}, "isotropic_a_MHz": {"HSE06": -27.3, "DD-PBE0": -27.9, "r²SCAN": -28.8, "PBEsol": -26.3}, "core's_part_of_a_in_HSE06_MHz": 3.17, "axial_b_MHz": {"HSE06": -4.5, "DD-PBE0": -4.52, "r²SCAN": -4.78, "PBEsol": -4.7}, "principal_values_in_HSE06_MHz": [-36.3, -22.8, -22.7], "axis_of_b_in_HSE06": "0.11 0.99 0.03", "quadrupole_coupling_eQVzz/h_MHz": {"HSE06": 1.66, "DD-PBE0": 1.67, "r²SCAN": 1.6, "PBEsol": 1.52}, "η_in_HSE06": 0.1}, {"nucleus": "¹⁷O", "count": 2, "place_Å": "-1.19 -0.10 -1.64", "from_the_nearest_atom_with_the_most_spin_Å": 1.5, "neighbours": "1 B at 1.50 Å and 5 Mg at 2.09 to 2.40 Å", "spin_on_each_atom": {"HSE06": 0.026, "DD-PBE0": 0.025, "r²SCAN": 0.024, "PBEsol": 0.03}, "spin_in_its_sphere_in_HSE06": {"s": 0.002, "p": 0.014}, "isotropic_a_MHz": {"HSE06": -19.1, "DD-PBE0": -18.4, "r²SCAN": -22.5, "PBEsol": -21.5}, "core's_part_of_a_in_HSE06_MHz": 2.51, "axial_b_MHz": {"HSE06": -6.32, "DD-PBE0": -6.5, "r²SCAN": -6.41, "PBEsol": -5.58}, "principal_values_in_HSE06_MHz": [-31.8, -14.8, -10.9], "axis_of_b_in_HSE06": "-0.30 -0.54 0.78", "quadrupole_coupling_eQVzz/h_MHz": {"HSE06": -4.06, "DD-PBE0": -4.1, "r²SCAN": -4.01, "PBEsol": -3.84}, "η_in_HSE06": 0.29}, {"nucleus": "²⁵Mg", "count": 1, "place_Å": "3.01 -0.21 0.21", "from_the_nearest_atom_with_the_most_spin_Å": 3.9, "neighbours": "5 O at 2.04 to 2.11 Å", "spin_on_each_atom": {"HSE06": 0.112, "DD-PBE0": 0.113, "r²SCAN": 0.123, "PBEsol": 0.1}, "spin_in_its_sphere_in_HSE06": {"s": 0.011, "p": 0.01, "d": 0.003}, "isotropic_a_MHz": {"HSE06": -25.7, "DD-PBE0": -25.0, "r²SCAN": -27.0, "PBEsol": -26.7}, "axial_b_MHz": {"HSE06": -1.61, "DD-PBE0": -1.62, "r²SCAN": -1.88, "PBEsol": -1.39}, "principal_values_in_HSE06_MHz": [-28.9, -24.1, -24.1], "axis_of_b_in_HSE06": "1.00 -0.06 0.06", "quadrupole_coupling_eQVzz/h_MHz": {"HSE06": 2.34, "DD-PBE0": 2.34, "r²SCAN": 1.84, "PBEsol": 2.24}, "η_in_HSE06": 0.01}, {"nucleus": "¹⁷O", "count": 2, "place_Å": "2.96 -0.21 -1.90", "from_the_nearest_atom_with_the_most_spin_Å": 4.18, "neighbours": "6 Mg at 2.05 to 2.12 Å", "spin_on_each_atom": {"HSE06": 0.017, "DD-PBE0": 0.017, "r²SCAN": 0.018, "PBEsol": 0.017}, "spin_in_its_sphere_in_HSE06": {"s": 0.002, "p": 0.01}, "isotropic_a_MHz": {"HSE06": -22.1, "DD-PBE0": -21.9, "r²SCAN": -24.1, "PBEsol": -23.4}, "core's_part_of_a_in_HSE06_MHz": 1.37, "axial_b_MHz": {"HSE06": -2.22, "DD-PBE0": -2.27, "r²SCAN": -2.38, "PBEsol": -2.01}, "principal_values_in_HSE06_MHz": [-26.6, -20.0, -19.9], "axis_of_b_in_HSE06": "-0.65 0.04 0.76", "quadrupole_coupling_eQVzz/h_MHz": {"HSE06": -0.14, "DD-PBE0": -0.14, "r²SCAN": -0.15, "PBEsol": -0.15}, "η_in_HSE06": 0.31}, {"nucleus": "¹⁷O", "count": 1, "place_Å": "-3.53 -0.22 0.21", "from_the_nearest_atom_with_the_most_spin_Å": 2.75, "neighbours": "5 Mg at 1.98 to 2.06 Å", "spin_on_each_atom": {"HSE06": 0.02, "DD-PBE0": 0.02, "r²SCAN": 0.02, "PBEsol": 0.021}, "spin_in_its_sphere_in_HSE06": {"s": 0.002, "p": 0.01}, "isotropic_a_MHz": {"HSE06": -15.7, "DD-PBE0": -15.9, "r²SCAN": -17.0, "PBEsol": -15.2}, "core's_part_of_a_in_HSE06_MHz": 1.52, "axial_b_MHz": {"HSE06": -2.37, "DD-PBE0": -2.4, "r²SCAN": -2.56, "PBEsol": -2.48}, "principal_values_in_HSE06_MHz": [-20.4, -13.3, -13.3], "axis_of_b_in_HSE06": "1.00 -0.02 0.02", "quadrupole_coupling_eQVzz/h_MHz": {"HSE06": 1.26, "DD-PBE0": 1.27, "r²SCAN": 1.21, "PBEsol": 1.16}, "η_in_HSE06": 0.15}, {"nucleus": "¹⁷O", "count": 2, "place_Å": "2.92 -0.21 2.30", "from_the_nearest_atom_with_the_most_spin_Å": 4.55, "neighbours": "6 Mg at 2.09 to 2.18 Å", "spin_on_each_atom": {"HSE06": 0.012, "DD-PBE0": 0.012, "r²SCAN": 0.012, "PBEsol": 0.011}, "spin_in_its_sphere_in_HSE06": {"s": 0.002, "p": 0.006}, "isotropic_a_MHz": {"HSE06": -15.3, "DD-PBE0": -15.0, "r²SCAN": -16.9, "PBEsol": -16.2}, "core's_part_of_a_in_HSE06_MHz": 0.89, "axial_b_MHz": {"HSE06": -1.51, "DD-PBE0": -1.56, "r²SCAN": -1.63, "PBEsol": -1.33}, "principal_values_in_HSE06_MHz": [-18.3, -13.8, -13.7], "axis_of_b_in_HSE06": "0.62 -0.04 0.78", "quadrupole_coupling_eQVzz/h_MHz": {"HSE06": -0.52, "DD-PBE0": -0.52, "r²SCAN": -0.54, "PBEsol": -0.53}, "η_in_HSE06": 0.48}, {"nucleus": "²⁵Mg", "count": 2, "place_Å": "0.92 -0.19 -1.92", "from_the_nearest_atom_with_the_most_spin_Å": 2.48, "neighbours": "5 O at 2.05 to 2.13 Å and 1 B at 2.48 Å", "spin_on_each_atom": {"HSE06": 0.051, "DD-PBE0": 0.052, "r²SCAN": 0.052, "PBEsol": 0.047}, "spin_in_its_sphere_in_HSE06": {"s": 0.004, "p": 0.005, "d": 0.001}, "isotropic_a_MHz": {"HSE06": -9.31, "DD-PBE0": -9.58, "r²SCAN": -8.71, "PBEsol": -8.51}, "axial_b_MHz": {"HSE06": -0.91, "DD-PBE0": -0.93, "r²SCAN": -0.98, "PBEsol": -0.82}, "principal_values_in_HSE06_MHz": [-11.1, -8.43, -8.37], "axis_of_b_in_HSE06": "0.30 0.09 0.95", "quadrupole_coupling_eQVzz/h_MHz": {"HSE06": -0.97, "DD-PBE0": -1.02, "r²SCAN": -0.96, "PBEsol": -0.82}, "η_in_HSE06": 0.76}], "agreement_between_methods": {"about": "Each is against HSE06. The overlap is 1 − Σ|s − s′|/Σ(|s| + |s′|) over all atoms, and is 1 where their spins are the same. The counts and the mean are over the shells above that have a principal value of 5 MHz or more in HSE06, and the mean is of the changes' sizes, in the principal value whose axis lies nearest to that of HSE06's largest.", "DD-PBE0": {"overlap_of_the_atoms'_spins": 1.0, "shells_with_the_same_sign_of_a": "8 of 8", "same_strongest_shell": true, "mean_change_in_the_largest_principal_value_percent": 1}, "r²SCAN": {"overlap_of_the_atoms'_spins": 0.98, "shells_with_the_same_sign_of_a": "8 of 8", "same_strongest_shell": true, "mean_change_in_the_largest_principal_value_percent": 7}, "PBEsol": {"overlap_of_the_atoms'_spins": 0.97, "shells_with_the_same_sign_of_a": "8 of 8", "same_strongest_shell": true, "mean_change_in_the_largest_principal_value_percent": 4}}, "host_crystal": {"space_group": "Fm-3m", "primitive_cell_Å": ["2.1019 -2.1019 0.0000", "-2.1019 0.0000 -2.1019", "2.1019 2.1019 0.0000"], "supercell_matrix": [[1, 4, 5], [-1, -2, 3], [3, -2, -1]], "nearest_image_Å": 12.6}, "run_times": ["a rough start in PBEsol or PBEsol+U, an HSE06 relaxation, and the couplings in HSE06 and then in the three other methods, in VASP (159 atoms): 4,543 s on 16 vCPUs (AMD EPYC)."]}